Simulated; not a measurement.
{"formula": "Cs2I4O11", "space_group": "P2_1/c", "property": "point defect", "of": {"defect": "F on O's site", "site": ["O", "4e", 0.3975, 0.0349, 0.6078]}, "method": {"name": "r²SCAN supercell at one k-point, searched from several starting structures in PBEsol, corrected for its size, and set against HSE06's band edges", "program": "VASP 6.6.1, with our DFT code for the band edges and the permittivity, and pydefect 0.10.1 for the correction"}, "notes": ["The remaining notes are on the crystal's structure and ground state.", "The gap in r²SCAN is typically 20 to 30% too narrow, by our tests."], "caution": "Some of these results are doubtful; see the notes after them.", "values": {"host_band_gap_eV": 4.33, "stable_charges": [1], "further_charges_may_be_stable": true, "transition_levels": [], "formation_energy_with_fermi_level_at_valence_band_top_eV": {"+1": -1.48}, "formation_energy_with_fermi_level_in_mid_gap_eV": 0.69, "growth_for_these_energies": {"chemical_potentials_from_elements_at_0_K_eV": {"F": -2.12, "O": 0.0}, "in_equilibrium_with": ["solid CsIO₃ from the Materials Project", "solid CsIO₂F₂ from OQMD"]}}, "structure": {"cell": {"a": 12.818, "b": 7.474, "c": 16.241, "beta": 121.85}, "sites": [["Cs", "4e", 0.1247, 0.2459, 0.0606], ["Cs", "4e", 0.37, 0.2474, 0.4288], ["I", "4e", 0.009, 0.5166, 0.2343], ["I", "4e", 0.2324, 0.7207, 0.731], ["I", "4e", 0.27, 0.7232, 0.4953], ["I", "4e", 0.4929, 0.037, 0.738], ["O", "4e", 0.0613, 0.7455, 0.7202], ["O", "4e", 0.0776, 0.5317, 0.8936], ["O", "4e", 0.1074, 0.1147, 0.2501], ["O", "4e", 0.1583, 0.6781, 0.6033], ["O", "4e", 0.1635, 0.548, 0.4208], ["O", "4e", 0.2371, 0.5387, 0.2347], ["O", "4e", 0.3286, 0.7066, 0.9201], ["O", "4e", 0.3867, 0.1142, 0.2433], ["O", "4e", 0.3975, 0.0349, 0.6078], ["O", "4e", 0.3979, 0.5791, 0.5774], ["O", "4e", 0.4109, 0.7452, 0.7521]], "relaxed_in": "r²SCAN", "starting_structure": "a measured one from the Crystallography Open Database"}, "ground_state": {"method": "r²SCAN", "program": "our DFT code", "energy_above_hull_meV_per_atom": 0, "magnetic_order": "none"}, "notes_on_the_results": {"notes": ["Charges from +1 to −1 were calculated, in a supercell of 136 atoms whose images lie 14.8 Å apart. There, at one mean-value k-point, away from Γ, VASP relaxed 13 defect structures with PBEsol, and then, with r²SCAN, the best at each charge that the defect held. A relaxation stops, often at its first step in the second functional, once it is predicted to gain under 4 meV more in the first or 8 meV in the second, and that gain is counted. One that runs out of steps may have up to 50 meV left. The size correction (after Kumagai and Oba) uses a static permittivity of 9 to 34 by axis. Of three sites it is on the one that is lowest at a charge of +1, by 0.02 and 0.70 eV in PBEsol. Its other charges were started only there, and on another site its levels may differ. Of the eleven sites that O has, only three were calculated.", "Aligned by the mean electrostatic potential, HSE06's valence-band top lies 0.59 eV below r²SCAN's, and its conduction-band bottom 0.26 eV above r²SCAN's, whose gap is 3.48 eV with the supercell's settings. These values leave out spin–orbit coupling, which narrows the ground state's gap by 0.07 eV. Unless it is said below, a deep level stays put while those edges move, so its depth changes by that edge's shift.", "At a charge of +1, it has 1 I at 2.04 Å, where O had 1 I at 1.80 Å. At a charge of −1, it has 1 I at 2.10 Å, where O had 1 I at 1.80 Å, and lies 0.3 Å off the site, and one O atom has moved 0.9 Å off its site.", "By these energies the crystal can't form from I₂ and O₂ at 1000 K and 1 bar (−1.06 eV for I and −1.10 eV for O), so the growth that needs the least of those gases is taken, whether or not it is the best.", "The following capture's numbers are only for information, and aren't settled, since the energy of one of its two charges isn't. At a charge of −1 the defect can capture a hole from the valence-band top, which frees 2.68 eV. The atoms then move, by 11.2 amu^½ Å in mass-weighted distance, and give 1.35 eV to phonons, so the emission peaks at 1.32 eV. Of that relaxation, 0.31 eV is the correction for the cell's size, mostly for the ions' polarisation beyond it. The motion and its forces are only those within the cell. By the forces that set off that motion, the phonons' mean energy is 41 meV, and so the Huang–Rhys factor is 33. That makes the band 0.55 eV wide at half its height in the cold, and 0.68 eV at 300 K. The two states' parabolas cross 0.32 eV up, which is the classical barrier to capture without light. Any error in HSE06's gap passes into these energies. This capture is at the level (0/−1), 2.68 eV above the valence-band top and 1.65 eV below the conduction-band bottom. That isn't among the levels above, since the state at a charge of 0 misses being stable by 0.08 eV where it comes nearest. In that state, with one unpaired electron and 64% of the atoms' spin on one I and one O, it has 2 I at 2.32 to 2.61 Å, 1 O at 2.80 Å and 1 Cs at 3.01 Å, where O had 1 I at 1.80 Å, 1 O at 2.77 Å and 1 Cs at 3.17 Å, and lies 0.4 Å off the site, and one O atom has moved 0.7 Å towards the defect's site.", "At a charge of −1, but for the move of the conduction-band bottom to HSE06's, electrons are bound hardly more deeply than in the perfect crystal, if at all, and may lie on the host. So that charge isn't counted. Whether a charge more negative than +1 is stable isn't known, since that turns on an energy that this method can't give.", "These numbers aren't settled, and are only for information. With the Fermi level at the valence-band top, the formation energy came out at 1.37 eV at a charge of 0 and 4.04 eV at −1. Counted from the valence-band top, the runs put the level (+1/−1) at 2.76 eV.", "With the Fermi level less than 1.48 eV above the valence-band top its energy is below zero, so it would form until it had pushed the Fermi level back. The supercell's shape and volume were held, and the strain around this F reaches its images, so the formation energies may be too high or too low.", "Only the nearest neighbours are listed, so longer bonds may be left out. HSE06 often makes so wide a gap too narrow, by a few tenths of an eV or, in the widest, by over 2 eV, so levels may lie further from one edge or both than is given, and one just inside the true gap may be missed. The edges' error also passes into the formation energies of charged states, and of those with a shallow or localised carrier."], "on_the_method": {"known_error": "Twenty donors' levels were 0.15 eV from measured ones on average, but the seven deeper than 0.1 eV were 0.4 off and the worst 1.4; formation energies were 0.5 eV off for Schottky and Frenkel pairs, nearly all in halides, and a like calculation of neutral oxygen vacancies was 0.8 eV off."}}, "run_times": {"this_property": ["Our DFT code, r²SCAN single point (68 atoms, 12 k-points): 31 s on 16 vCPUs (Intel Xeon).", "Our DFT code, HSE06 single point with band energies (68 atoms, 4 k-points, bands at 2 k-points): 6.9 min on 32 vCPUs (Intel Xeon).", "Our DFT code, r²SCAN single point with band energies (68 atoms, 16 k-points, bands at 4 k-points): 35 s on 16 vCPUs (Intel Xeon).", "Our DFT code, r²SCAN DFPT Γ-point phonons, permittivity and Born charges with their ground state (68 atoms, 12 k-points, further k-points of its own for the field's response): 17 min on 16 vCPUs (Intel Xeon).", "pydefect, finite-size charge corrections, 13 runs: 2 to 4 s each on 4 vCPUs (AMD EPYC), summing to 36 s.", "Its runs, timed or not, include those on the perfect crystal, and any on an element, but not those behind its hull of competing phases."]}}